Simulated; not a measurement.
{"formula": "Hf2AlSn", "space_group": "P2_1/m", "property": "relaxed structure and formation energy", "method": {"name": "r²SCAN", "program": "dft", "known_error": "On alloys and other crystals with few anions or none in our tests, it missed measured formation enthalpies by 0.05 eV per atom and volumes by 1.5% on average. Its competing phases and elements may have used any of our builds. Put on one zero, their energies agreed within 0.13 meV per atom in nine of ten, but about one magnetic run in fifty ended in another state."}, "notes": ["The values with spin–orbit coupling rest on a further run, with no atom moved. All the others leave it out.", "The hull is built from a list of measured and predicted phases of these elements, in the same method. Most of those were relaxed by a learned potential and then loosely by DFT, which in a few left the potential's cell as it was.", "In our tests the cohesive energies of 22 transition metals missed by 0.4 eV per atom on average, and a compound carries its elements' errors in proportion.", "The states at the Fermi level are averaged over about 0.1 eV.", "A label such as Hf1 counts that element's sites, in the structure's order.", "The formation energy is relative to hcp Hf, fcc Al and grey Sn.", "Our list of phases has no other structure of this formula, so none was compared.", "r²SCAN puts grey tin, the reference for Sn, about 0.1 eV per atom too far below white tin, the metal (against the real difference in Mehl et al., arXiv:2010.07168). So a metal's formation energy can be about 0.1 eV too high for each Sn atom, as our fit to measured intermetallics also finds, with a wide scatter. That changes its energy above the hull only where elemental Sn is a competing phase."], "values": {"formation_energy_eV_per_atom": -0.364, "energy_above_hull_meV_per_atom": 109, "cohesive_energy_eV_per_atom": 5.26, "band_gap_eV": 0.0, "states_at_fermi_level_per_eV_per_atom": 0.44, "unenhanced_sommerfeld_coefficient_mJ_per_K2_per_mol_of_atoms": 1.03, "density_g_per_cm3": 10.1, "volume_Å3_per_atom": 20.66, "magnetic_order": "none", "formation_energy_with_spin_orbit_eV_per_atom": -0.366, "band_gap_with_spin_orbit_eV": 0.0, "states_at_fermi_level_with_spin_orbit_per_eV_per_atom": 0.45, "dimensions_of_bonding": 3, "is_polar": false, "nearest_neighbours_Å": {"Al–Sn": 2.69, "Hf–Al": 2.77}, "neighbours": {"Hf1": "4 Al (1 at 2.77, 2 at 2.83 and 1 at 3.23 Å), 3 Sn (2 at 2.93 and 1 at 3.13 Å) and 7 Hf at 3.37 to 3.83 Å", "Hf2": "3 Al (2 at 2.81 and 1 at 3.07 Å), 4 Sn (1 at 2.88, 2 at 2.94 and 1 at 3.06 Å) and 7 Hf at 3.49 to 3.83 Å", "Al": "2 Sn at 2.69 Å and 7 Hf at 2.77 to 3.23 Å", "Sn": "2 Al at 2.69 Å and 7 Hf at 2.88 to 3.13 Å"}, "lowest_mixture_of_other_formulas": [{"formula": "Hf5AlSn3", "space_group": "P6_3/mcm", "share_of_atoms": 0.75, "formation_energy_eV_per_atom": -0.46, "structure_is_by_analogy": true}, {"formula": "HfAl2", "space_group": "P6_3/mmc", "share_of_atoms": 0.25, "formation_energy_eV_per_atom": -0.512, "structure_is_from": "the Materials Project"}], "energy_above_that_mixture_meV_per_atom": 109}, "structure": {"cell": {"a": 5.636, "b": 4.011, "c": 7.817, "beta": 110.72}, "sites": [["Hf", "2e", 0.2437, 0.25, 0.4337], ["Hf", "2e", 0.6903, 0.25, 0.9183], ["Al", "2e", 0.6307, 0.25, 0.2936], ["Sn", "2e", 0.1107, 0.25, 0.7902]], "relaxed_in": "r²SCAN", "before_relaxation": {"source": "a guess, made by putting other elements into a known structure and scaling its cell", "space_group": "P2_1/m", "cell": {"a": 5.611, "b": 3.962, "c": 7.958, "beta": 110.31}, "sites": [["Hf", "2e", 0.2057, 0.25, 0.4245], ["Hf", "2e", 0.7227, 0.25, 0.9313], ["Al", "2e", 0.6204, 0.25, 0.2909], ["Sn", "2e", 0.1338, 0.25, 0.7923]]}}, "notes_on_the_results": {"notes": ["DFT reaches this structure both by itself and after a learned potential has taken the relaxation's first steps. No distortion of lower symmetry was looked for, except any that an order of spins or orbitals brings, so the crystal may be unstable against one.", "No lower state came from starting with parallel spins."]}, "run_times": {"relaxation_and_ground_state": ["The learned potential PET-MAD, first guess at the structure, which DFT may not use (8 atoms): 10 s on 4 vCPUs (AMD EPYC).", "r²SCAN single point, 5 runs (8 atoms): from 13 s (200 k-points, light settings) to 25 s (200 k-points, spin-polarised, light settings) on 4 vCPUs (AMD EPYC), summing to 92 s.", "r²SCAN single point (8 atoms, 560 k-points): 10 s on 16 vCPUs (AMD EPYC).", "r²SCAN relaxation, 2 runs (8 atoms, 240 k-points): 12 s (4 steps) and 21 s (8 steps) on 16 vCPUs (AMD EPYC).", "r²SCAN relaxation (8 atoms, 96 k-points, 6 steps): 27 s on 4 vCPUs (AMD EPYC).", "r²SCAN single point with band energies (8 atoms, 270 k-points, bands at 378 k-points): 12 s on 16 vCPUs (AMD EPYC).", "r²SCAN single point with density of states (8 atoms, 120 k-points, 960-point k-mesh for the density of states): 14 s on 16 vCPUs (AMD EPYC).", "r²SCAN+SOC single point with density of states (8 atoms, 120 k-points, 960-point k-mesh for the density of states): 36 s on 16 vCPUs (AMD EPYC).", "Together these used 37 vCPU-minutes."]}}